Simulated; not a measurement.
{"formula": "Ti4GeAsN2", "space_group": "P-6m2", "property": "electric field gradients and quadrupole couplings", "method": {"name": "r²SCAN", "program": "dft", "known_error": "In our tests on 74 crystals, 83 quadrupole couplings of various elements lay typically 10% from the measured ones, and within 25% four times in five, though small ones can be far off."}, "notes": ["The gradients are for atoms at rest. Vzz is the tensor's principal value of largest size. A coupling is the size of eQVzz/h, for the isotope's tabulated quadrupole moment Q (Stone, IAEA, INDC(NDS)-0833, 2021). A site's number counts its element's sites in the structure's order."], "caution": "Some of these results are doubtful; see the notes after them.", "structure": {"cell": {"a": 3.12, "c": 12.174}, "sites": [["Ti", "2g", 0, 0, 0.3478], ["Ti", "2h", "1/3", "2/3", 0.1667], ["Ge", "1a", 0, 0, 0], ["As", "1d", "1/3", "2/3", 0.5], ["N", "2i", "2/3", "1/3", 0.2565]], "relaxed_in": "r²SCAN", "starting_structure": "a calculated one from the Open Quantum Materials Database"}, "values": {"sites": {"Ti1": {"Vzz_1e21_V_per_m2": 0.19, "asymmetry": 0.0, "isotope": "49Ti", "quadrupole_coupling_size_MHz": 1.14, "highest_NQR_line_MHz": 0.244}, "Ti2": {"Vzz_1e21_V_per_m2": 0.44, "asymmetry": 0.0, "isotope": "49Ti", "quadrupole_coupling_size_MHz": 2.62, "highest_NQR_line_MHz": 0.562}, "Ge": {"Vzz_1e21_V_per_m2": -19.4, "asymmetry": 0.0, "isotope": "73Ge", "quadrupole_coupling_size_MHz": 92.0, "highest_NQR_line_MHz": 15.3}, "As": {"Vzz_1e21_V_per_m2": -8.92, "asymmetry": 0.0, "Vzz_axis": "along c", "isotope": "75As", "quadrupole_coupling_size_MHz": 67.1, "highest_NQR_line_MHz": 33.5}, "N": {"Vzz_1e21_V_per_m2": -0.15, "asymmetry": 0.0, "isotope": "14N", "quadrupole_coupling_size_MHz": 0.073, "highest_NQR_line_MHz": 0.054}}}, "ground_state": {"method": "r²SCAN", "program": "dft", "energy_above_hull_meV_per_atom": 61, "magnetic_order": "none"}, "notes_on_the_results": {"notes": ["By Löwdin's projections, As's p orbital along the axis of Vzz holds 1.38 electrons, and the two across it 1.22 each on average. These counts move charge from anions to cations, so they compare only between sites with like neighbours, and to about 0.03 electron. In our tests an imbalance of under 0.2 electron followed the gradient poorly.", "At Ti1, Ti2, Ge and N, a coarser mesh of k-points may change the gradient by up to a quarter, or by 0.04 × 10²¹ V/m² where it is small."]}, "run_times": {"this_property": ["r²SCAN single point with electric field gradients (8 atoms, 4,732 k-points): 17 s on 16 vCPUs (AMD EPYC).", "r²SCAN single point with electric field gradients (8 atoms, 2,400 k-points): 36 s on 4 vCPUs (AMD EPYC).", "r²SCAN single point (8 atoms, 1,024 k-points): 24 s on 4 vCPUs (AMD EPYC).", "Together these used 8.5 vCPU-minutes."]}}